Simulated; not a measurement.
{"material": "Ca(111) on NbC(001) (rock salt structure)", "family": "metal films on conducting carbides and nitrides", "design": {"metal": "Ca(111)", "substrate": "NbC(001)"}, "interface": "Ca(111) on NbC(001) (rock salt structure)", "metal_structure": "fcc", "model": "A clean film on a clean face, at 0 K. It is strained to a common cell with at least six of its atoms to a layer, and never to a smaller one or a multiple of that, even where the two lattices match, so it usually meets the face at many different sites. The work of adhesion is the work to part them, or twice the metal's surface energy if that is less. The contact angle follows from it by the Young–Dupré equation.", "method": "r²SCAN+rVV10 with PAW at 450 eV, in the DFT code. The learned potential PET-MAD searched for the face's reconstruction and the film's placing, and DFT relaxed the lowest that it found, with the ceramic's lower half held and the film's outer layers rigid. There is no dipole correction. Each material's crystal and surface energy, and an insulator's band edges, were calculated once beforehand, and aren't among this design's timed runs.", "check_against_measurements": {"summary": "The work of adhesion was compared with published wetting, mostly read at second hand (Samsonov 1980, Xiao 1996, Nicholas 1998, Frage 2002, and others). Nearly all is of liquid drops, whose works were divided by 0.78, the median ratio of the liquids' measured tensions to the calculated surface energies. Only six pairs on these crystals were scored, too few for a verdict. Changes between Ag, Cu, Co and Ni on TiN were 0.89 J/m² off, against 1.68 for predicting none. The one change of substrate was 2.7 J/m² off, against a single doubtful angle for Co on ZrN, so the least change is supported only for a change of metal. On TiN and TiC, Ag, Cu, Co and Sn came out 0.5 to 1.2 J/m² too high. Pairs that reacted in the laboratory or were disputed were left out, though some are allowed here, such as Co on TiC. The angle was not scored, and the height is unchecked. Those six are all on the rock salt structure. Two that were found later, Cu on Mo₂C and Ag on Ti₂SnC, were missed by 0.1 and 0.2 J/m². The second was calculated to wet fully, so its value is just twice silver's surface energy. The other structures are unchecked, as are films of Sb, Bi and compounds.", "properties": {"work of adhesion": {"bar": "missed, with an error in a change of 1.30 J/m² where at most 0.45 was allowed, on 4 independent changes where 8 were needed", "least_change_taken_as_resolved": "1.5 J/m²"}}}, "known_limit": "The work to part is the strained film's, while the metal's surface energy is the unstrained one. The contact angle, the cap on the work of adhesion and any interface energy therefore mix the two, and may be biased where the strain changes the film's area by over 5%, as it does in this cell. The size of that bias wasn't calculated.", "work_of_adhesion_J_per_m2": 1.12, "work_to_part_J_per_m2": 1.89, "work_to_part_before_sides_relax_J_per_m2": 1.99, "work_to_part_by_PET_MAD_J_per_m2": 1.57, "given_back_as_sides_relax_J_per_m2": {"film": 0.04, "ceramic": 0.05}, "contact_angle_degrees": 0, "metal_surface_energy_J_per_m2": 0.56, "ceramic_surface_energy_mean_of_both_faces_J_per_m2": 1.97, "first_layer_above_highest_ceramic_atom_angstrom": 2.38, "first_layer_to_nearest_ceramic_atom": {"Ca–Nb": {"least_angstrom": 3.15, "mean_angstrom": 3.29, "film_atoms": 8, "film_atoms_near_the_least": 8, "near_means_within_angstrom": 0.35}, "Ca–C": {"least_angstrom": 2.55, "mean_angstrom": 2.64, "film_atoms": 8, "film_atoms_near_the_least": 8, "near_means_within_angstrom": 0.35}}, "in_the_top_angstrom_of_a_cell_of_the_bare_face": "1 C and 1 Nb", "area_angstrom2": 100.1, "film_principal_strains": [0.0083, -0.0686], "angle_as_laid_between_film_shortest_in_plane_bond_and_face_shortest_repeat_degrees": 0.0, "k_mesh": [4, 2, 1], "structure_relaxed_by_PET_MAD": {"cell_angstrom": [[6.329, 0.0, 0.0], [0.0, 15.823, 0.0], [0.0, 0.0, 30.043]], "elements": ["Nb", "Nb", "Nb", "Nb", "Nb", "Nb", "Nb", "Nb", "Nb", "Nb", "C", "C", "C", "C", "C", "C", "C", "C", "C", "C", "Nb", "Nb", "Nb", "Nb", "Nb", "Nb", "Nb", "Nb", "Nb", "Nb", "C", "C", "C", "C", "C", "C", "C", "C", "C", "C", "Nb", "Nb", "Nb", "Nb", "Nb", "Nb", "Nb", "Nb", "Nb", "Nb", "C", "C", "C", "C", "C", "C", "C", "C", "C", "C", "Nb", "Nb", "Nb", "Nb", "Nb", "Nb", "Nb", "Nb", "Nb", "Nb", "C", "C", "C", "C", "C", "C", "C", "C", "C", "C", "Ca", "Ca", "Ca", "Ca", "Ca", "Ca", "Ca", "Ca", "Ca", "Ca", "Ca", "Ca", "Ca", "Ca", "Ca", "Ca", "Ca", "Ca", "Ca", "Ca", "Ca", "Ca", "Ca", "Ca", "Ca", "Ca", "Ca", "Ca", "Ca", "Ca", "Ca", "Ca"], "positions_angstrom": [[1.582, 1.582, 5.676], [1.582, 4.746, 5.676], [1.582, 7.911, 5.676], [1.582, 11.076, 5.676], [1.582, 14.24, 5.676], [4.746, 1.582, 5.676], [4.746, 4.746, 5.676], [4.746, 7.911, 5.676], [4.746, 11.076, 5.676], [4.746, 14.24, 5.676], [6.328, 3.163, 5.5], [6.328, 6.328, 5.5], [6.328, 9.492, 5.5], [6.328, 12.657, 5.5], [6.328, 15.822, 5.5], [3.164, 3.163, 5.5], [3.164, 6.328, 5.5], [3.164, 9.492, 5.5], [3.164, 12.657, 5.5], [3.164, 15.822, 5.5], [0.0, 0.0, 7.774], [0.0, 3.164, 7.774], [0.0, 6.329, 7.774], [0.0, 9.494, 7.774], [0.0, 12.658, 7.774], [3.164, 0.0, 7.774], [3.164, 3.164, 7.774], [3.164, 6.329, 7.774], [3.164, 9.494, 7.774], [3.164, 12.658, 7.774], [1.582, 1.582, 7.774], [1.582, 4.747, 7.774], [1.582, 7.911, 7.774], [1.582, 11.076, 7.774], [1.582, 14.24, 7.774], [4.747, 1.582, 7.774], [4.747, 4.747, 7.774], [4.747, 7.911, 7.774], [4.747, 11.076, 7.774], [4.747, 14.24, 7.774], [1.588, 1.583, 9.97], [1.584, 4.754, 9.975], [1.58, 7.918, 9.971], [1.581, 11.07, 9.973], [1.586, 14.238, 9.974], [4.745, 1.583, 9.967], [4.748, 4.742, 9.977], [4.752, 7.911, 9.971], [4.752, 11.079, 9.971], [4.746, 14.25, 9.975], [0.003, 3.161, 10.021], [0.001, 6.327, 10.025], [-0.001, 9.492, 10.021], [0.001, 12.658, 10.023], [0.002, 0.001, 10.021], [3.164, 3.164, 10.021], [3.166, 6.331, 10.024], [3.168, 9.492, 10.02], [3.166, 12.654, 10.023], [3.164, -0.001, 10.022], [0.012, 15.821, 12.1], [0.011, 3.166, 12.101], [-0.005, 6.324, 12.108], [-0.017, 9.495, 12.105], [-0.002, 12.663, 12.104], [3.152, 15.819, 12.106], [3.154, 3.17, 12.104], [3.169, 6.329, 12.105], [3.18, 9.494, 12.099], [3.166, 12.656, 12.102], [1.581, 1.583, 12.35], [1.582, 4.747, 12.378], [1.581, 7.915, 12.455], [1.58, 11.07, 12.441], [1.581, 14.24, 12.37], [4.746, 1.581, 12.462], [4.746, 4.745, 12.397], [4.745, 7.91, 12.354], [4.746, 11.077, 12.357], [4.746, 14.244, 12.408], [7.926, 13.6, 14.847], [4.762, 11.463, 14.853], [7.925, 17.461, 14.851], [4.762, 15.42, 14.835], [7.927, 21.333, 14.845], [4.762, 19.555, 14.829], [7.927, 25.383, 14.82], [4.762, 23.461, 14.852], [4.769, 13.522, 18.132], [7.935, 11.536, 18.121], [4.771, 17.477, 18.107], [7.934, 15.496, 18.138], [4.769, 21.43, 18.139], [7.934, 19.456, 18.14], [4.77, 25.386, 18.138], [7.935, 23.412, 18.12], [7.231, 13.518, 21.34], [4.066, 11.541, 21.34], [7.231, 17.474, 21.34], [4.066, 15.496, 21.34], [7.231, 21.43, 21.34], [4.066, 19.452, 21.34], [7.231, 25.386, 21.34], [4.066, 23.408, 21.34], [9.34, 13.518, 24.543], [6.176, 11.541, 24.543], [9.34, 17.474, 24.543], [6.176, 15.496, 24.543], [9.34, 21.43, 24.543], [6.176, 19.452, 24.543], [9.34, 25.386, 24.543], [6.176, 23.408, 24.543]]}, "structure_relaxed_by_DFT": {"cell_angstrom": [[6.329, 0.0, 0.0], [0.0, 15.823, 0.0], [0.0, 0.0, 30.043]], "elements": ["Nb", "Nb", "Nb", "Nb", "Nb", "Nb", "Nb", "Nb", "Nb", "Nb", "C", "C", "C", "C", "C", "C", "C", "C", "C", "C", "Nb", "Nb", "Nb", "Nb", "Nb", "Nb", "Nb", "Nb", "Nb", "Nb", "C", "C", "C", "C", "C", "C", "C", "C", "C", "C", "Nb", "Nb", "Nb", "Nb", "Nb", "Nb", "Nb", "Nb", "Nb", "Nb", "C", "C", "C", "C", "C", "C", "C", "C", "C", "C", "Nb", "Nb", "Nb", "Nb", "Nb", "Nb", "Nb", "Nb", "Nb", "Nb", "C", "C", "C", "C", "C", "C", "C", "C", "C", "C", "Ca", "Ca", "Ca", "Ca", "Ca", "Ca", "Ca", "Ca", "Ca", "Ca", "Ca", "Ca", "Ca", "Ca", "Ca", "Ca", "Ca", "Ca", "Ca", "Ca", "Ca", "Ca", "Ca", "Ca", "Ca", "Ca", "Ca", "Ca", "Ca", "Ca", "Ca", "Ca"], "positions_angstrom": [[1.582, 1.582, 5.676], [1.582, 4.746, 5.676], [1.582, 7.911, 5.676], [1.582, 11.076, 5.676], [1.582, 14.24, 5.676], [4.746, 1.582, 5.676], [4.746, 4.746, 5.676], [4.746, 7.911, 5.676], [4.746, 11.076, 5.676], [4.746, 14.24, 5.676], [6.328, 3.163, 5.5], [6.328, 6.328, 5.5], [6.328, 9.492, 5.5], [6.328, 12.657, 5.5], [6.328, 15.822, 5.5], [3.164, 3.163, 5.5], [3.164, 6.328, 5.5], [3.164, 9.492, 5.5], [3.164, 12.657, 5.5], [3.164, 15.822, 5.5], [0.0, 0.0, 7.774], [0.0, 3.164, 7.774], [0.0, 6.329, 7.774], [0.0, 9.494, 7.774], [0.0, 12.658, 7.774], [3.164, 0.0, 7.774], [3.164, 3.164, 7.774], [3.164, 6.329, 7.774], [3.164, 9.494, 7.774], [3.164, 12.658, 7.774], [1.582, 1.582, 7.774], [1.582, 4.747, 7.774], [1.582, 7.911, 7.774], [1.582, 11.076, 7.774], [1.582, 14.24, 7.774], [4.747, 1.582, 7.774], [4.747, 4.747, 7.774], [4.747, 7.911, 7.774], [4.747, 11.076, 7.774], [4.747, 14.24, 7.774], [1.583, 1.584, 9.961], [1.583, 4.758, 9.962], [1.582, 7.917, 9.95], [1.583, 11.068, 9.953], [1.584, 14.232, 9.961], [4.748, 1.581, 9.945], [4.747, 4.736, 9.962], [4.748, 7.907, 9.962], [4.748, 11.083, 9.961], [4.747, 14.251, 9.96], [0.002, 3.165, 10.046], [0.0, 6.329, 10.049], [-0.002, 9.494, 10.043], [0.001, 12.659, 10.05], [0.002, 0.001, 10.045], [3.164, 3.165, 10.046], [3.166, 6.33, 10.049], [3.168, 9.494, 10.043], [3.165, 12.658, 10.05], [3.164, 0.002, 10.045], [0.01, 15.824, 12.116], [0.008, 3.163, 12.116], [-0.003, 6.33, 12.12], [-0.01, 9.494, 12.114], [-0.001, 12.658, 12.12], [3.157, 15.824, 12.116], [3.159, 3.163, 12.117], [3.169, 6.33, 12.12], [3.176, 9.494, 12.114], [3.168, 12.658, 12.12], [1.583, 1.584, 12.265], [1.583, 4.757, 12.298], [1.583, 7.92, 12.418], [1.583, 11.066, 12.396], [1.583, 14.231, 12.285], [4.748, 1.58, 12.442], [4.748, 4.736, 12.328], [4.748, 7.906, 12.268], [4.748, 11.083, 12.272], [4.748, 14.252, 12.35], [7.916, 13.685, 14.823], [4.751, 11.414, 14.818], [7.916, 17.455, 14.813], [4.752, 15.37, 14.831], [7.916, 21.263, 14.831], [4.751, 19.608, 14.829], [7.916, 25.414, 14.833], [4.751, 23.504, 14.815], [4.787, 13.509, 18.104], [7.952, 11.548, 18.092], [4.788, 17.476, 18.08], [7.95, 15.501, 18.123], [4.787, 21.439, 18.107], [7.951, 19.446, 18.121], [4.786, 25.384, 18.128], [7.952, 23.403, 18.089], [7.209, 13.518, 21.344], [4.044, 11.54, 21.344], [7.209, 17.474, 21.344], [4.044, 15.496, 21.344], [7.209, 21.43, 21.344], [4.044, 19.452, 21.344], [7.209, 25.385, 21.344], [4.044, 23.407, 21.344], [9.319, 13.518, 24.547], [6.154, 11.54, 24.547], [9.319, 17.474, 24.547], [6.154, 15.496, 24.547], [9.319, 21.429, 24.547], [6.154, 19.452, 24.547], [9.319, 25.385, 24.547], [6.154, 23.407, 24.547]]}, "work_of_adhesion_is_capped": "The calculated work to part is larger than the metal's own work of cohesion, so the work of adhesion is the latter. The work to part is the interface's, and a margin of under about 0.1 J/m² doesn't settle which would break first.", "run_times": ["search of a film's placings with PET-MAD (112 atoms): 48 s on 16 vCPUs (Intel Xeon).", "r²SCAN+rVV10 relaxation of a slab, 5 runs (32 to 112 atoms): 18 to 227 s each on 16 vCPUs (AMD EPYC, Intel Xeon)."]}